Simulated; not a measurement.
{"formula": "Au7Ga2", "space_group": "P-62m", "property": "plasma frequency and Fermi velocity", "method": {"name": "r²SCAN", "program": "The DFT code and BoltzTraP2 26.3.1", "known_error": "In our tests on 28 metals, its plasma frequencies missed the measured ones by 13% in the median and were mostly too high, most of all in the magnets Fe and FeSn, at 1.7 and 2.6 times the measured."}, "notes": ["BoltzTraP2 interpolated the bands from 4950 irreducible k-points. The sums over the Fermi surface are at 300 K, without spin–orbit coupling. The plasma frequency is Drude's, unscreened. All electrons are taken to have one mean free path λ, which isn't calculated. Correlations that make electrons heavier are left out."], "values": {"plasma_frequency_eV": 5.1, "rms_fermi_velocity_1e5_m_per_s": 8.23, "resistivity_times_mean_free_path_1e-16_ohm_m2": 16.3, "lowest_plasma_frequency_eV": 4.45, "highest_plasma_frequency_eV": 5.39, "resistivity_times_mean_free_path_along_best_axis_1e-16_ohm_m2": 14.9, "resistivity_times_mean_free_path_along_worst_axis_1e-16_ohm_m2": 19.9}, "structure": {"cell": {"a": 7.724, "c": 8.97}, "sites": [["Au", "1a", 0, 0, 0], ["Au", "2d", "1/3", "2/3", 0.5], ["Au", "3f", 0.3694, 0, 0], ["Au", "3g", 0.7278, 0, 0.5], ["Au", "6i", 0.3569, 0, 0.33], ["Au", "6i", 0.6828, 0, 0.168], ["Ga", "2e", 0, 0, 0.3045], ["Ga", "4h", "1/3", "2/3", 0.1904]], "relaxed_in": "r²SCAN", "starting_structure": "a measured one from the Crystallography Open Database"}, "ground_state": {"method": "r²SCAN", "program": "dft", "energy_above_hull_meV_per_atom": 27, "magnetic_order": "none"}, "notes_on_the_results": {"notes": ["The plasma frequency is 5.39 eV in the ab plane and 4.45 along c, with a root mean square of 5.10. On their own k-mesh, these sums have 0.25 states per eV and atom at the Fermi level.", "The resistivity times λ is 14.9 × 10⁻¹⁶ Ω m² in the ab plane and 19.9 along c, with a harmonic mean of 16.3."]}, "run_times": {"this_property": ["r²SCAN single point with band energies, 27 runs (27 atoms, 5×5×5 k-mesh): from 28 s (bands at 28 k-points) to 5.7 min (bands at 450 k-points) on 16 vCPUs (AMD EPYC), summing to 1.7 h.", "BoltzTraP2, band interpolation and Boltzmann transport, 6 runs (27 atoms, 9 bands): from 8 s (28 irreducible k-points) to 51 s (1,824 irreducible k-points) on 4 vCPUs (AMD EPYC), summing to 98 s.", "BoltzTraP2, band interpolation and Boltzmann transport (27 atoms, 9 bands, 4,950 irreducible k-points): 2.7 min on 32 vCPUs (AMD EPYC).", "Together these used 29 vCPU-hours."]}}